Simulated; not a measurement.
{"formula": "Na2MnUSe4", "space_group": "P2/m", "property": "relaxed structure and formation energy", "method": {"name": "r²SCAN", "program": "dft", "known_error": "On compounds of Pa to Cm in our tests, with or without rVV10, it missed over 50 measured formation enthalpies by 0.07 to 0.08 eV per atom and 147 volumes by 2.2% on average. Its competing phases and elements may have used any of our builds. Put on one zero, their energies agreed within 0.13 meV per atom in nine of ten, but about one magnetic run in fifty ended in another state."}, "notes": ["A learned potential took the relaxation's first steps, and DFT finished it. No distortion of lower symmetry was looked for, except any that an order of spins or orbitals brings, so the crystal may be unstable against one.", "The hull is built from a list of measured and predicted phases of these elements, in the same method. Most of those were relaxed by a learned potential and then loosely by DFT, which in a few left the potential's cell as it was.", "In our tests the cohesive energies of 22 transition metals missed by 0.4 eV per atom on average, and a compound carries its elements' errors in proportion.", "In our tests the cohesive energies of Th to Cm missed by up to 1 eV per atom.", "A label such as Na1 counts that element's sites, in the structure's order.", "Our list of phases has no other structure of this formula, so none was compared.", "A partly filled 5f shell has several states in r²SCAN, and a calculation can end in one that is up to 0.1 eV per atom above the lowest, with another gap and another ranking of the magnetic orders.", "The moments on uranium are the spins alone, without the orbital moment, which opposes the spin and is usually as large or larger. The real moments on uranium, and their order, may be quite different, or they may vanish.", "Uranium has no stable isotope, so this crystal is radioactive.", "r²SCAN can choose the wrong magnetic order, or give one to a crystal that really has none."], "values": {"formation_energy_eV_per_atom": -1.385, "energy_above_hull_meV_per_atom": 28, "cohesive_energy_eV_per_atom": 4.0, "band_gap_eV": 0.51, "gap_is_direct": false, "least_direct_gap_eV": 0.63, "density_g_per_cm3": 5.54, "volume_Å3_per_atom": 24.53, "magnetic_order": "ferromagnetic", "kind_of_order_is_decided_in_this_method": true, "net_moment_μB_per_formula_unit": 7.0, "dimensions_of_bonding": 3, "is_polar": false, "nearest_neighbours_Å": {"Mn–Se": 2.78, "U–Se": 2.79, "Na–Se": 2.97}, "neighbours": {"Na1": "6 Se (4 at 2.97 and 2 at 2.99 Å) [NaSe₆ octahedron, angles 83 to 97°]", "Na2": "6 Se (2 at 2.99 and 4 at 3.07 Å) [NaSe₆ octahedron, angles 84 to 96°]", "Mn": "6 Se at 2.78 Å [MnSe₆ octahedron, angles 85 to 95°]", "U": "6 Se (2 at 2.79 and 4 at 2.87 Å) [USe₆ octahedron]", "Se1": "2 Mn at 2.78 Å, 1 U at 2.79 Å and 3 Na (1 at 2.99 and 2 at 3.07 Å)", "Se2": "1 Mn at 2.78 Å, 2 U at 2.87 Å and 3 Na (2 at 2.97 and 1 at 2.99 Å)"}, "lowest_mixture_of_other_formulas": [{"formula": "Na2USe3", "space_group": "C2/m", "share_of_atoms": 0.75, "formation_energy_eV_per_atom": -1.569, "structure_is_by_analogy": true}, {"formula": "MnSe", "space_group": "F-43m", "share_of_atoms": 0.25, "formation_energy_eV_per_atom": -0.94, "structure_is_from": "the Materials Project"}], "energy_above_that_mixture_meV_per_atom": 28}, "structure": {"cell": {"a": 6.898, "b": 4.11, "c": 7.308, "beta": 108.69}, "sites": [["Na", "1a", 0, 0, 0], ["Na", "1e", 0.5, 0.5, 0], ["Mn", "1f", 0, 0.5, 0.5], ["U", "1g", 0.5, 0, 0.5], ["Se", "2m", 0.2338, 0, 0.7184], ["Se", "2n", 0.2493, 0.5, 0.2669]], "relaxed_in": "r²SCAN", "before_relaxation": {"source": "a calculated one from the Alexandria database", "space_group": "P2/m", "cell": {"a": 6.932, "b": 4.068, "c": 7.374, "beta": 108.58}, "sites": [["Na", "1a", 0, 0, 0], ["Na", "1e", 0.5, 0.5, 0], ["Mn", "1f", 0, 0.5, 0.5], ["U", "1g", 0.5, 0, 0.5], ["Se", "2m", 0.2295, 0, 0.7147], ["Se", "2n", 0.2504, 0.5, 0.2697]]}}, "notes_on_the_results": {"notes": ["Through its 6 Se, Na1 shares edges with 6 Na, 4 Mn and 2 U, and corners with 6 U. Through its 6 Se, Na2 shares edges with 6 Na, 2 Mn and 4 U, and corners with 6 Mn. Through its 6 Se, Mn shares edges with 6 Na, 2 Mn and 4 U, and corners with 6 Na. Through its 6 Se, U shares edges with 6 Na, 4 Mn and 2 U, and corners with 6 Na.", "The formation energy is relative to bcc Na, antiferromagnetic δ-Mn (lower in r²SCAN than its usual form), α-U and trigonal Se.", "The MnSe in the mixture lies 40 meV per atom below its usual form, which is in space group Fm-3m (COD 1541251).", "The band gap is indirect, from the zone-boundary point k = (0.5, 0, 0) to the zone-boundary point k = (0, 0.5, 0.5). Both edges of the gap belong to the majority spin. The least direct gap within one spin lies at the zone-boundary point k = (0.5, 0, −0.5). r²SCAN puts the filled 5f levels of uranium too high and the empty ones too low, so the real gap may be much wider than r²SCAN's. Here k is in the reciprocal axes of the conventional cell.", "Its bands and formation energy have no values with spin–orbit coupling, since the further runs for that didn't find the crystal's gap again, even without the coupling. Those runs have no gap, with the coupling or without it."]}, "run_times": {"relaxation_and_ground_state": ["The learned potential PET-OMat, first guess at the structure, which DFT may not use (8 atoms): 7 s on 4 vCPUs (AMD EPYC).", "r²SCAN single point, 4 runs (8 atoms, spin-polarised): from 29 s (54 k-points) to 45 s (96 k-points, light settings) on 4 vCPUs (Intel Xeon), summing to 2.6 min.", "r²SCAN single point, 14 runs (spin-polarised): from 15 s (16 atoms, 48 k-points, light settings) to 2.6 min (32 atoms, 64 k-points) on 16 vCPUs, summing to 8.8 min.", "r²SCAN relaxation, 4 runs (spin-polarised): from 4.5 min (8 atoms, 200 k-points, 7 steps) to 46 min (32 atoms, 24 k-points, 5 steps) on 16 vCPUs, summing to 78 min.", "r²SCAN single point, 3 runs (16 atoms, spin-polarised): from 2.9 min (48 k-points, light settings) to 34 min (105 k-points) on 16 vCPUs (Intel Xeon), summing to 51 min.", "r²SCAN single point, 2 runs (32 atoms, 60 k-points, spin-polarised): 14 to 17 min each on 32 vCPUs (Intel Xeon).", "r²SCAN relaxation, with its SCF unconverged (16 atoms, 48 k-points, spin-polarised): 3.6 min on 16 vCPUs (Intel Xeon).", "r²SCAN single point with band energies, 2 runs (8 atoms, 256 k-points, spin-polarised): 17 s (bands at 192 k-points) and 36 s (bands at 27 k-points) on 16 vCPUs.", "r²SCAN single point with band energies (8 atoms, 54 k-points, bands at 15 k-points, spin-polarised): 32 s on 4 vCPUs (Intel Xeon).", "r²SCAN+SOC single point with band energies (8 atoms, 54 k-points, bands at 15 k-points): 23 s on 16 vCPUs (Intel Xeon).", "Together these used 55 vCPU-hours."]}}